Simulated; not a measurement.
{"formula": "ZrSnTe", "space_group": "P4/nmm", "property": "dilute substitutional solute", "of": {"solute": "W"}, "method": {"name": "r²SCAN supercell, relaxed in a fixed cell and corrected for its strain", "program": "dft", "known_error": "In pure non-magnetic metals, plain r²SCAN missed 22 measured heats of solution by 0.13 eV on average and up to 0.5, 32 changes of volume by 0.6 Å³ and up to 3.8, with transition metals' the worst, and 18 bindings with a vacancy by 0.07 eV and up to 0.2, and all three heats at saturation were 0.3 to 0.7 eV too high; no compound was checked."}, "notes": ["One atom of W took the place of one of Sn or Zr or Te in a supercell of 48 atoms that repeats every 11.6 Å, and the atoms were relaxed in the fixed cell. Each of three unlike sites was calculated.", "The values leave out spin–orbit coupling."], "structure": {"origin_choice": 2, "cell": {"a": 4.095, "c": 8.785}, "sites": [["Zr", "2c", 0.25, 0.25, 0.2635], ["Sn", "2a", 0.75, 0.25, 0], ["Te", "2c", 0.25, 0.25, 0.6198]], "relaxed_in": "r²SCAN", "starting_structure": "a calculated one from the Materials Project"}, "values": {"replaces": "Sn", "heat_of_solution_from_its_element_eV": 2.44, "chemical_potential_of_the_replaced_atom_for_that_heat_from_its_element_eV": -0.2, "heat_of_solution_at_saturation_eV": 2.44, "change_of_volume_Å3_per_solute_atom": -6.7}, "ground_state": {"method": "r²SCAN", "program": "dft", "energy_above_hull_meV_per_atom": 0, "magnetic_order": "none"}, "notes_on_the_results": {"notes": ["Its heat of solution on Sn is 2.44 eV, counted from bcc W (space group Im-3m). That is for the growth of the host that favours the solute most, with a chemical potential, counted from the element at 0 K, of −0.20 eV for Sn, in equilibrium with solid Zr₅Sn₄ from the Materials Project and solid Zr₃Te₄ (structure by analogy). The heat would be 3.35 eV on Zr and 4.44 eV on Te, in the growth that favours each. So those differences needn't be site preferences. The W prefers the site of Sn to that of Zr by 1.39 eV where the host is grown poorest in Sn, the site of Sn to that of Zr by 0.72 eV where it is poorest in Zr, and the site of Sn to that of Zr by 1.24 eV where it is poorest in Te. None of the compounds of W that were calculated would form first in that growth, so the heat at saturation is the same. The higher the heat at saturation, the less dissolves.", "With the W on Sn, relaxing moves the nearest atoms: 4 Sn by 0.06 Å inwards; 4 Zr by 0.13 Å inwards. The W stays on the site, and as nearest neighbours has 4 Sn at 2.83 Å and 4 Zr at 2.96 Å. By the cell's stress and the host's bulk modulus, each atom of W would shrink the crystal by 6.7 Å³, or 27% of a mean atom's volume. The W has next to no moment.", "On Zr the W would change the volume by −5.8 Å³, has a moment of 1.07 μB, and has 4 Sn at 2.90 Å and 5 Te at 3.05 to 3.41 Å. On Te it would change the volume by −3.9 Å³, has next to no moment, and has 5 Zr at 2.89 to 2.97 Å and 4 Te at 3.27 Å.", "No site between the atoms was calculated. Each cell was relaxed again after the W had been pushed 0.3 Å off its place, so that no symmetry could hold it. That gained no more than 0.02 eV. A lower form may still have been missed. Zero-point motion and the entropy of vibrations are left out."]}, "run_times": {"this_property": ["Choice of a supercell: 4 s on 16 vCPUs (AMD EPYC).", "r²SCAN single point, 3 runs (6 atoms, 1,000 k-points): 17 to 19 s each on 4 vCPUs (AMD EPYC), summing to 54 s.", "r²SCAN single point, 6 runs (48 atoms): from 31 s (16 k-points, spin-polarised) to 2.5 min (5×5×5 k-mesh, spin-polarised) on 16 vCPUs (AMD EPYC), summing to 6.9 min.", "r²SCAN relaxation in a fixed cell, 10 runs (48 atoms, 16 k-points): from 25 s (4 steps) to 3.8 min (spin-polarised, 8 steps) on 16 vCPUs (AMD EPYC), summing to 11 min.", "Together these used 4.9 vCPU-hours.", "Its runs, timed or not, include those on the perfect crystal, but not any shared ones behind its elements' energies and its competing phases."]}}